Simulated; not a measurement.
{"formula": "C14H13BrHgI2N4", "space_group": "P-1", "property": "Bader charges", "method": {"name": "r²SCAN+rVV10, with Bader's analysis of the density", "program": "our DFT code", "known_error": "In our tests on over 100 crystals, our DFT code's and VASP's mean charges of an element differed by 0.01 e in the median, and by about 0.3 e at most, in perchlorates, where our DFT code's match a calculation with all the electrons."}, "notes": ["Sites are numbered by element in the order of the structure's list, and are given only where an element's atoms differ by 0.05 e or more.", "A Bader charge is not an oxidation state: in a salt it's usually smaller, and in an alloy it also counts how the atoms share the space.", "Our own script averages the atoms' charges, and gives any maximum of the density on a bond between two like atoms of a non-metal or metalloid to those atoms.", "The values leave out spin–orbit coupling.", "The remaining notes are on the crystal's structure and ground state.", "In a crystal of molecules, the gap in r²SCAN+rVV10 was typically 35 to 45% narrower than by G₀W₀ in our tests.", "With spin–orbit coupling a gap in r²SCAN+rVV10 is usually too narrow, so it needn't be nearer the real one than the gap without."], "caution": "The crystal's structure or ground state is in some doubt; see the notes after the results.", "values": {"mean_charges_e": {"Hg": 0.65, "C": 0.31, "N": -1.31, "H": 0.1, "I": -0.41, "Br": -0.09}, "charges_of_unlike_sites_e": {"C1": 0.36, "C2": 0.43, "C3": 1.08, "C4": 0.44, "C5": 1.08, "C6": 0.34, "C7": 0.36, "C8": 0.01, "C9": -0.12, "C10": -0.02, "C11": -0.02, "C12": 0.0, "C13": -0.01, "C14": 0.36, "N1": -1.29, "N2": -1.29, "N3": -1.34, "N4": -1.34, "H1": 0.13, "H2": 0.1, "H3": 0.1, "H4": 0.13, "H5": 0.09, "H6": 0.14, "H7": 0.09, "H8": 0.12, "H9": 0.06, "H10": 0.07, "H11": 0.06, "H12": 0.07, "H13": 0.08}, "mean_basin_volumes_Å3": {"Hg": 26.0, "C": 10.2, "N": 12.3, "H": 6.6, "I": 52.9, "Br": 35.4}}, "structure": {"cell": {"a": 8.352, "b": 9.097, "c": 12.141, "alpha": 102.41, "beta": 95.3, "gamma": 91.39}, "sites": [["Hg", "2i", 0.0701, 0.1816, 0.1718], ["C", "2i", 0.0401, 0.3694, 0.6158], ["C", "2i", 0.0618, 0.5354, 0.3255], ["C", "2i", 0.1288, 0.6041, 0.6354], ["C", "2i", 0.1534, 0.5808, 0.9486], ["C", "2i", 0.2512, 0.8105, -0.0027], ["C", "2i", 0.2849, 0.5816, 0.0247], ["C", "2i", 0.2947, 0.4086, 0.5278], ["C", "2i", 0.3692, 0.8524, 0.3133], ["C", "2i", 0.3688, 0.8451, 0.4261], ["C", "2i", 0.413, 0.3221, 0.5876], ["C", "2i", 0.4133, 0.3191, 0.7016], ["C", "2i", 0.4805, 0.7698, 0.2494], ["C", "2i", 0.4774, 0.7612, 0.477], ["C", "2i", 0.4913, 0.7828, 0.1287], ["N", "2i", -0.0053, 0.6108, 0.6853], ["N", "2i", 0.1338, 0.7245, 0.9328], ["N", "2i", 0.1601, 0.4596, 0.5911], ["N", "2i", 0.3452, 0.7282, 0.0546], ["H", "2i", 0.0385, 0.2485, 0.5898], ["H", "2i", 0.0729, 0.4876, 0.9053], ["H", "2i", 0.1709, 0.5618, 0.2909], ["H", "2i", 0.2038, 0.6993, 0.6284], ["H", "2i", 0.2477, 0.3384, 0.4458], ["H", "2i", 0.2719, 0.9299, 0.0044], ["H", "2i", 0.2856, 0.9213, 0.2757], ["H", "2i", 0.3389, 0.4939, 0.0611], ["H", "2i", 0.3276, 0.3826, 0.7526], ["H", "2i", 0.3532, 0.5086, 0.5099], ["H", "2i", 0.408, 0.2795, 0.9059], ["H", "2i", 0.4814, 0.765, 0.5672], ["H", "2i", 0.4874, 0.0995, 0.8748], ["I", "2i", 0.0749, 0.0861, 0.816], ["I", "2i", 0.3937, 0.2403, 0.1801], ["Br", "2i", 0.2217, 0.9567, 0.5181]], "relaxed_in": "r²SCAN+rVV10", "starting_structure": "a measured one from the Crystallography Open Database"}, "ground_state": {"method": "r²SCAN+rVV10", "program": "our DFT code", "energy_above_hull_meV_per_atom": 257, "magnetic_order": "none"}, "notes_on_the_results": {"notes": ["The remaining notes are on the crystal's structure and ground state.", "The ground state's band edges weren't searched for again with spin–orbit coupling, so its gap with that may be too wide."]}, "run_times": {"this_property": ["Our DFT code, r²SCAN+rVV10 single point with Bader charges (70 atoms, 48 k-points): 1.8 min on 16 vCPUs (Intel Xeon)."]}}